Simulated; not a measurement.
{"formula": "C4H12CoO9", "space_group": "Cc", "property": "magnetic ground state among collinear orders", "method": {"name": "r²SCAN+U+rVV10 (U = 2.3 eV on Co)", "program": "dft", "known_error": "On oxides and halides with a U in our tests, it told rightly whether a magnet has a net moment or is an antiferromagnet in 158 of 184, missed measured ordered moments by 0.3 μB on average, and gave an order to 10 of 11 that really have none. Its competing phases and elements may have used any of our builds. Put on one zero, their energies agreed within 0.13 meV per atom in nine of ten, but about one magnetic run in fifty ended in another state."}, "notes": ["The moments are spins alone, and a site's is that within a sphere whose radius is about 0.4 of its atom's shortest bond.", "This is the lowest state found from nine collinear starts.", "In our tests on oxides, the gap in r²SCAN with a U missed measured ones by 0.5 eV on average, and was about as often too wide as too narrow.", "With a U, an order of the d orbitals can distort a crystal far more than it really does."], "caution": "Some of these results are doubtful; see the notes after them.", "values": {"magnetic_order": "ferromagnetic", "kind_of_order_is_decided_in_this_method": false, "net_moment_μB_per_formula_unit": 3.0, "magnetisation_T": 0.16, "site_moments_μB": {"Co": 2.64}}, "structure": {"cell": {"a": 5.165, "b": 12.842, "c": 13.126, "beta": 95.36}, "sites": [["Co", "4a", 0, 0.0291, 0], ["H", "4a", 0.0118, 0.3013, 0.7911], ["H", "4a", 0.0337, 0.428, 0.5919], ["H", "4a", 0.1085, 0.3526, 0.9616], ["H", "4a", 0.1641, 0.2096, 0.0667], ["H", "4a", 0.1694, 0.1365, 0.1643], ["H", "4a", 0.2238, 0.4838, 0.1469], ["H", "4a", 0.2755, 0.0187, 0.3535], ["H", "4a", 0.3295, 0.365, 0.3357], ["H", "4a", 0.3343, 0.2915, 0.4332], ["H", "4a", 0.3878, 0.1478, 0.5373], ["H", "4a", 0.4687, 0.0683, 0.9091], ["H", "4a", 0.4871, 0.1975, 0.7092], ["C", "4a", 0.0971, 0.1308, 0.6773], ["C", "4a", 0.2135, 0.2902, 0.7768], ["C", "4a", 0.2855, 0.2086, 0.7237], ["C", "4a", 0.4012, 0.3686, 0.8226], ["O", "4a", 0.1174, 0.1184, 0.2877], ["O", "4a", 0.1708, 0.0823, 0.6002], ["O", "4a", 0.2069, 0.459, 0.5967], ["O", "4a", 0.2195, 0.1402, 0.0932], ["O", "4a", 0.281, 0.3613, 0.407], ["O", "4a", 0.2954, 0.0375, 0.9047], ["O", "4a", 0.3257, 0.4187, 0.8984], ["O", "4a", 0.3819, 0.3832, 0.2126], ["O", "4a", 0.499, 0.1936, 0.4996]], "relaxed_in": "r²SCAN+U+rVV10 (U = 2.3 eV on Co)", "starting_structure": "a measured one from the Crystallography Open Database"}, "ground_state": {"method": "r²SCAN+U+rVV10", "program": "dft", "energy_above_hull_meV_per_atom": 81}, "notes_on_the_results": {"notes": ["The lowest orders that were compared lie within 1 meV per magnetic atom of each other, so in this method the crystal would order only below about 10 K, if at all, unless other pairs of spins couple more strongly.", "Its volume ends 7% smaller than in the measured structure from which it began. The calculation leaves out thermal and zero-point expansion.", "The crystal's structure is within 0.1 Å of space group C2/c.", "The crystal's relaxation began in space group C2/c with 52 atoms in the primitive cell, and didn't keep that symmetry.", "The magnetic order is undecided, since the lowest states are too close to rank with confidence. One of them has opposed spins and no net moment, and the values are for another.", "The electrons with a U may settle in several states, and this is the lowest that a search found in this cell. The orbitals with a U have less symmetry than the starting structure, and the atoms were free to follow."]}}